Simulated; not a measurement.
{"property": "how strain changes a hop's barrier", "host": "rock-salt MgO", "formula": "MgO", "defect": "Ga on a site of Mg paired with a vacancy of Mg", "symbol": "Ga_Mg–v_Mg", "method": "Plane-wave PAW DFT, in a supercell of 160 sites with one k-point away from Γ, Gaussian smearing of 0.01 eV and no symmetry, at 0 K and without vibrations, dispersion or spin–orbit coupling. The starts are the lowest form and the highest saddle of the lowest path for long-range travel that a search with elastic bands had found in r²SCAN, without strain and with an older build. That path keeps the vacancy within 4.3 Å of the guest. r²SCAN relaxed the atoms to 0.005 eV/Å without strain, and to 0.01 at each strain of the series. The saddle, to twice those forces, came from a minimum-mode search that tested its curvature and order once but not its ends, and was mostly followed by relaxations across that mode and our own Newton steps along it. HSE06 and PBEsol each moved the atoms again, without strain. Each method has its own lattice and elastic constants, and its cutoff's middle is 570 eV in r²SCAN, 510 eV in HSE06 and 510 eV in PBEsol. Each relaxed cell was searched for lower electronic states. A strained one starts from the unstrained structure and magnetic order, so another form may come lower under strain. Dipoles come from the stress less the perfect supercell's, averaged over the defect's own symmetry. Charged formation energies have Kumagai and Oba's correction, with r²SCAN's static permittivity and its slope in the strain. Their dipoles take the band edge's own slope, in place of the program's estimated offset. A barrier is a plain difference of energies.", "known_error": "This kind missed its check against measurements. The main methods missed five measured migration volumes, all small, by 93% of their mean size on average. Only one was in a host with a gap, germanium, where r²SCAN has the right sign but over twice the size. No saddle's anisotropy was checked. A migration volume can depend on the supercell's size, mostly in oxides and Ge. In r²SCAN a larger supercell changed 13 of 77 migration volumes by over 10% and 0.5 Å³, with a median of 19% among those. Ten of them were among the 32 in oxides, and two among the five in Ge.", "definitions": "Strain and stress are positive in tension. The conventional cell's a lies along x and its b in the plane of x and y, and tensors are listed as xx, yy, zz, yz, xz and xy. The elastic dipole is minus the formation energy's slope in the strain, with the atoms' chemical potentials fixed. The relaxation volume is that energy's slope in the pressure, where 1 Å³ is 6.24 meV/GPa. It's the crystal's change of volume at a fixed number of sites. An atom's listed neighbours are only its nearest, and may leave out bonds that are over about a tenth longer. So these volumes and the series leave out the new site that a vacancy's atom may take elsewhere, which its formation volume and enthalpy would include. A charged defect's values depend on where its electrons go, and have the Fermi level tied to the valence band's top unless they name the conduction band. Where a strain splits either edge, dipoles and slopes take its mean. The barrier is the saddle's energy over the lowest form's, which needn't lie beside it, and leaves out the defect's formation. The migration dipole is the saddle's less the mean over the lowest form's orientations, and a positive migration volume means that pressure raises the barrier. Under biaxial strain the crystal is a film on the named plane with a free face, and under uniaxial stress a bar along the named direction with free sides, both by linear elasticity. Slopes are for the printed orientation under each equivalent plane or direction. The series takes at each sign the one that lowers the energy most, as if the defect could turn, and does so for the form and the saddle separately, so it gives the easiest copy of this hop, which needn't be enough for long-range travel. The barrier's slopes hold only while a strain splits the lowest form's orientations by less than kT.", "notes": ["Another saddle on the path lay within 0.15 eV of this one, and could become the highest under strain.", "Another form lay within 0.15 eV of the lowest, and could fall below it under strain.", "This charge needn't be the stable one at a given Fermi level."], "host_crystal": {"space_group": "Fm-3m", "a_b_c_Å": {"r²SCAN": [4.204, 4.204, 4.204], "HSE06": [4.202, 4.202, 4.202], "PBEsol": [4.215, 4.215, 4.215]}, "volume_per_atom_Å3": {"r²SCAN": 9.29, "HSE06": 9.27, "PBEsol": 9.36}, "bulk_modulus_GPa": {"r²SCAN": 167, "HSE06": 167, "PBEsol": 157}, "elastic_constants_in_r²SCAN_GPa": {"C11": 310, "C12": 95, "C44": 157}, "band_gap_eV": {"r²SCAN": 5.69, "HSE06": 6.55, "PBEsol": 4.62}, "gap_under_pressure_meV_per_GPa": {"r²SCAN": 61.2, "HSE06": 64.5, "PBEsol": 61.0}}, "lowest_form": {"charge": -1, "net_spin_μB": 0, "structure_in_r²SCAN": {"point_group_within_0.1_Å": "4mm", "in_words": "One Ga has 6 O at 1.90 to 2.05 Å, and lies on a site of Mg, which in the perfect crystal has 6 neighbours at a mean 2.10 Å. A site of Mg, which in the perfect crystal has 6 neighbours at a mean 2.10 Å, is empty, with 6 O at 2.23 to 2.31 Å from its middle.", "nearest_atoms_Å": ["Ga 0.00 0.00 -2.11", "O 0.00 0.00 -0.20", "O 0.00 0.00 -4.12", "O -2.05 0.00 -2.12", "O 0.00 2.05 -2.12", "O 0.00 -2.05 -2.12", "O 2.05 0.00 -2.12", "O -2.23 0.00 2.10", "O 0.00 2.24 2.10", "O 0.00 0.00 4.35", "O 0.00 -2.24 2.10", "O 2.23 0.00 2.10"]}, "Bader_charges_and_volumes_in_r²SCAN": "Ga +1.94 e and 7.0 Å³; the perfect host's Mg +1.74 e and 4.4 Å³; the perfect host's O -1.74 e and 14.1 Å³", "elastic_dipole_eV": {"r²SCAN": [1.3, 1.3, 1.9, 0.0, 0.0, 0.0], "HSE06": [1.6, 1.6, 2.2, 0.0, 0.0, 0.0], "PBEsol": [1.1, 1.1, 1.6, 0.0, 0.0, 0.0]}, "relaxation_volume_Å3": {"r²SCAN": 1.4, "HSE06": 1.7, "PBEsol": 1.3}, "relaxation_volume_with_the_Fermi_level_at_the_conduction_band_Å3": {"r²SCAN": -8.4, "HSE06": -8.6, "PBEsol": -8.4}}, "saddle": {"charge": -1, "net_spin_μB": 0, "structure_in_r²SCAN": {"point_group_within_0.1_Å": "1", "in_words": "One Ga has 6 O at 1.89 to 2.12 Å, and lies on a site of Mg, which in the perfect crystal has 6 neighbours at a mean 2.10 Å. One Mg lies between the sites, with 2 O at 1.80 to 1.83 Å and 2 Mg at 2.56 to 2.57 Å. A site of Mg, which in the perfect crystal has 6 neighbours at a mean 2.10 Å, is empty, with 6 O at 2.09 to 2.33 Å from its middle. A site of Mg, which in the perfect crystal has 6 neighbours at a mean 2.10 Å, is empty, with 6 O at 2.08 to 2.39 Å from its middle. The host's other largest moves are O by 0.35 Å and O by 0.31 Å.", "nearest_atoms_Å": ["Mg -0.11 0.26 0.79", "Ga 0.04 -0.77 -2.40", "O 0.04 1.52 2.07", "O 0.04 -1.00 -0.53", "O 0.04 1.21 -2.48", "O 0.03 -0.82 -4.41", "O 2.10 -0.81 -2.38", "O -2.03 -0.81 -2.38", "O -2.05 -0.73 1.77", "O -2.06 1.23 -0.19", "O 2.16 -0.75 1.80", "O 0.03 -2.88 -2.41", "O 2.16 1.25 -0.21", "O 0.04 -3.03 1.83", "O 0.03 3.54 -0.24", "O 0.04 -0.78 4.09", "Mg -2.12 1.37 1.92", "Mg -2.15 -0.86 -0.29"]}, "Bader_charges_and_volumes_in_r²SCAN": "Ga +1.96 e and 7.0 Å³; Mg +1.73 e and 5.2 Å³", "elastic_dipole_eV": {"r²SCAN": [1.7, 7.5, 7.8, 8.6, 0.0, -0.1], "HSE06": [2.4, 7.7, 8.0, 8.3, 0.0, -0.1], "PBEsol": [1.3, 7.0, 7.2, 8.1, 0.0, -0.1]}, "relaxation_volume_Å3": {"r²SCAN": 5.4, "HSE06": 5.8, "PBEsol": 5.3}, "relaxation_volume_with_the_Fermi_level_at_the_conduction_band_Å3": {"r²SCAN": -4.4, "HSE06": -4.5, "PBEsol": -4.5}}, "hop": {"largest_moves_between_its_ends": "Mg by (0.0, -2.0, 2.0) Å", "barrier_eV": {"r²SCAN": 2.08, "HSE06": 2.05, "PBEsol": 1.98}, "migration_dipole_eV": {"r²SCAN": [0.2, 6.0, 6.3, 8.6, 0.0, -0.1], "HSE06": [0.7, 5.9, 6.3, 8.3, 0.0, -0.1], "PBEsol": [0.1, 5.7, 5.9, 8.1, 0.0, -0.1]}, "migration_volume_Å3": {"r²SCAN": 4.0, "HSE06": 4.1, "PBEsol": 4.0}, "slopes_of_the_barrier": {"meV_per_%_of_biaxial_strain": {"(0 0 1)": {"r²SCAN": -24, "HSE06": -26, "PBEsol": -21}, "(0 1 0)": {"r²SCAN": -29, "HSE06": -32, "PBEsol": -25}, "(1 0 0)": {"r²SCAN": -122, "HSE06": -118, "PBEsol": -116}}, "meV_per_%_of_strain_under_uniaxial_stress": {"[1 1 0]": {"r²SCAN": -11, "HSE06": -12, "PBEsol": -9}, "[1 -1 0]": {"r²SCAN": -12, "HSE06": -13, "PBEsol": -10}, "[1 0 -1], [1 0 1]": {"r²SCAN": -14, "HSE06": -15, "PBEsol": -12}, "[0 1 1]": {"r²SCAN": -148, "HSE06": -143, "PBEsol": -140}, "[0 1 -1]": {"r²SCAN": 32, "HSE06": 31, "PBEsol": 31}}}, "classical_rates_with_an_assumed_prefactor_of_1e13_per_s": {"at_400_°C": {"log10_of_hops_per_s": {"r²SCAN": -2.6, "HSE06": -2.3, "PBEsol": -1.8}, "factor_at_1_GPa_of_pressure": {"r²SCAN": 0.65, "HSE06": 0.64, "PBEsol": 0.65}, "range_of_the_methods_in_decades": 0.8}}}, "agreement_of_the_methods": "Each of the defect's volumes and slopes has 3 methods. Of the 13 that aren't close to zero, they agree on every sign, and their range is a median 9% of the largest size.", "series_in_r²SCAN": {"hydrostatic_pressure": {"volume_change_%": [-1.5, 0.0, 1.5], "pressure_GPa": [2.58, 0.0, -2.42], "lowest_form": {"mean_distance_from_Ga_to_its_6_nearest_O_Å": [2.014, 2.021, 2.028], "mean_distance_from_an_empty_site_of_Mg_to_its_neighbours_Å": [2.234, 2.25, 2.266]}, "saddle": {"mean_distance_from_Ga_to_its_5_nearest_O_Å": [1.991, 1.999, 2.006], "mean_distance_from_an_empty_site_of_Mg_to_its_neighbours_less_any_that_has_left_its_site_Å": [2.215, 2.228, 2.243]}, "barrier_eV": [2.145, 2.083, 2.019]}, "biaxial_strain_on_(0 0 1)_unless_another_is_named": {"strain_%": [-2.0, -1.0, 0.0, 1.0, 2.0], "stress_GPa": [-7.88, -3.7, 0.0, 3.26, 6.12], "volume_change_per_unit_strain": 1.39, "lowest_form": {"plane": ["(0 0 1)", "(0 0 1)", null, "(0 1 0)", "(0 1 0)"], "mean_distance_from_Ga_to_its_6_nearest_O_Å": [2.004, 2.012, 2.021, 2.026, 2.032], "mean_distance_from_an_empty_site_of_Mg_to_its_neighbours_Å": [2.22, 2.235, 2.25, 2.265, 2.28]}, "saddle": {"plane": ["(0 0 1)", "(0 0 1)", null, "(1 0 0)", "(1 0 0)"], "mean_distance_from_Ga_to_its_5_nearest_O_Å": [1.987, 1.993, 1.999, 2.001, 2.004], "mean_distance_from_an_empty_site_of_Mg_to_its_neighbours_less_any_that_has_left_its_site_Å": [2.202, 2.215, 2.228, 2.24, 2.252]}, "barrier_eV": [2.122, 2.107, 2.083, 1.967, 1.862]}, "uniaxial_stress_along_[1 1 0]_unless_another_is_named": {"strain_%": [-1.0, 0.0, 1.0], "stress_GPa": [-3.4, 0.0, 3.19], "volume_change_per_unit_strain": 0.66, "lowest_form": {"direction": ["[1 1 0]", null, "[1 0 -1]"], "mean_distance_from_Ga_to_its_6_nearest_O_Å": [2.017, 2.021, 2.024], "mean_distance_from_an_empty_site_of_Mg_to_its_neighbours_Å": [2.243, 2.25, 2.257]}, "saddle": {"direction": ["[0 1 -1]", null, "[0 1 1]"], "mean_distance_from_Ga_to_its_5_nearest_O_Å": [1.998, 1.999, 2.0], "mean_distance_from_an_empty_site_of_Mg_to_its_neighbours_less_any_that_has_left_its_site_Å": [2.222, 2.228, 2.234]}, "barrier_eV": [2.054, 2.083, 1.94]}}, "run_times": ["r²SCAN relaxation and search for lower states of the perfect supercell, in the DFT code (160 atoms): 104 s on 8 vCPUs (AMD EPYC).", "r²SCAN relaxation and search for lower states, in the DFT code (159 atoms): 209 s on 8 vCPUs (Intel Xeon).", "r²SCAN relaxations and searches for lower states under strain of the perfect supercell, in the DFT code, 8 runs (160 atoms): 140 to 324 s each on 8 vCPUs (AMD EPYC).", "r²SCAN relaxations and searches for lower states under strain, in the DFT code (159 atoms): 1,659 s on 8 vCPUs (Intel Xeon).", "r²SCAN saddle search and search for lower states, in the DFT code (159 atoms): 1,415 s on 8 vCPUs (Intel Xeon).", "r²SCAN saddle searches and searches for lower states under strain, in the DFT code (159 atoms): 2,492 s on 8 vCPUs (Intel Xeon).", "HSE06 relaxation and search for lower states of the perfect supercell, in the DFT code (160 atoms): 27 s on one H100.", "HSE06 relaxation and search for lower states, in the DFT code (159 atoms): 1,214 s on 16 vCPUs (Intel Xeon).", "HSE06 saddle search and search for lower states, in the DFT code (159 atoms): 724 s on 16 vCPUs (Intel Xeon).", "PBEsol relaxation and search for lower states of the perfect supercell, in the DFT code (160 atoms): 60 s on 8 vCPUs (AMD EPYC).", "PBEsol relaxation and search for lower states, in the DFT code (159 atoms): 272 s on 8 vCPUs (Intel Xeon).", "PBEsol saddle search and search for lower states, in the DFT code (159 atoms): 310 s on 8 vCPUs (Intel Xeon)."]}